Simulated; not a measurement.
{"what": "Modifying a surface, as before an etch: added S, on bare Mo(211)", "coverage": "4 S atoms in the cell, which is 4.1 per nm², or 1/2 for each (1×1) cell of the unreconstructed face", "series": "The coverage changes, through 1, 2, 4, 6, 8, 12 and 16 in the cell.", "method": "Plane-wave PAW DFT in our DFT code, with a smooth cutoff centred on 570 eV, a shifted 3×4 mesh, a dipole correction, and Gaussian smearing of 0.2 eV, extrapolated to zero. Slabs and gases were relaxed in r²SCAN+rVV10. RPBE and rev-vdW-DF2 are single points on the r²SCAN+rVV10 structures and lattice, and of those only rev-vdW-DF2 has dispersion. The cell keeps the untreated lattice, so a modified layer can be strained. Energies have no zero-point, thermal or spin–orbit terms, and none is a barrier. Each slab's energy had a search for lower electronic states, spin-polarised ones included. Each gas is the lowest of a few shapes, in each functional's own lowest spin, which needn't be the measured ground state.", "starting_surface": "Mo₆₄, over 96.8 Å². The slab was cut from the bulk crystal, with 8 atomic layers. The lowest 3 are held at the bulk's places.", "search": "Basin hopping with short anneals, on the learned potentials PET-MAD-XS and PET-MAD-S (1.6), which have no spin, tried 7,309 structures, with the added atoms on the surface, in its bonds and beneath it. The surface's own atoms could move, but none was added or lost. A structure didn't count if a molecule had come off, if two like added atoms had bonded, if one lay among the held atoms, or if it stood over 6 Å above the starting top. DFT calculated 8 of them and relaxed 8, with PET-MAD-S choosing the optimiser's steps. 8 others went uncalculated, for want of time. The lowest in this cell needn't be the real surface's form, nor one that it can reach.", "known_errors": "This kind's check against measurements passed for structures, and missed for energies and levels. In r²SCAN+rVV10, 25 bond lengths of adatoms on metals, Si and Ge were off by a mean 1.3% (0.03 Å), and the commonest site was right in all 30 layers, though for I on Ni(100) the lowest structure was a rebuilt one, and not the measured overlayer. It overbound H, O, Cl and I on metals by a mean 12% of the bond to the free atom (0.41 eV in 14 cases, against a mark of 8%), and by 28% in the four with a halogen. On those 14, rev-vdW-DF2 erred by 12% and RPBE by 5%. They take the lowest calculated coverage, which can be below the measured one. In r²SCAN+rVV10, eight changes of a work function, ionisation energy or electron affinity were off by a mean 38% (0.51 eV, against a mark of 25%), and 11 of 12 measured signs were right. The largest error was 87% (2.6 eV), for O on diamond, where the search found a rebuilt layer that the real surface needn't have. Against nine measured enthalpies of reactions among main-group gases, the bare electronic energies were off by a mean 2% (0.16 eV) in r²SCAN+rVV10, 8% in RPBE, 5% in rev-vdW-DF2 and 2% in HSE06. Against four of tungsten's fluorides, which also lack spin–orbit coupling, r²SCAN+rVV10 overbound by a mean 7% (0.9 eV). Removal energies haven't been checked against measurements, and aren't etch rates. They can jump by several eV between coverages, with how well the hole heals. Of about 1,600 whose remaining atoms another calculation also reached, a fifth were over 10% lower with the rest in its lowest known form. RPBE's removal energies can be far below the others'. In one test each on Si, TiN and HfO₂, relaxing the slabs in RPBE at its own volume raised them by 1, 5 and 19% (up to 0.65 eV), which closed under a fifth of that difference. A second search, twice as hard and from another seed, ended over 0.05 eV a cell above or below the first in 3 of 78 plain overlayers, and in 33 of 76 rebuilt layers. Those 33 differed by a median 3% of the mean reaction energy (0.04 eV), and four by over 10%. On the same structures and one k-point, VASP differed from our DFT code by a mean 0.7% in both 173 reaction energies (0.01 eV) and 100 removal energies (0.03 eV).", "doubts": ["Some of these results are doubtful; see the notes after them."], "lowest_structure_in_r²SCAN+rVV10": "The added atoms lie on the surface, and break none of its back bonds.", "reaction_energies_eV (negative is downhill)": [{"reaction": "1/2 S₂(g) → S(surface)", "mean_from_the_starting_surface": {"r²SCAN+rVV10": -3.83, "RPBE": -3.1, "rev-vdW-DF2": -3.63}, "methods_on_its_sign": "they agree", "mean_from_2_to_4_in_the_cell": {"r²SCAN+rVV10": -3.85, "RPBE": -3.13, "rev-vdW-DF2": -3.68}}, {"reaction": "S(g) → S(surface)", "mean_from_the_starting_surface": {"r²SCAN+rVV10": -6.25, "RPBE": -5.44, "rev-vdW-DF2": -6.1}, "methods_on_its_sign": "they agree"}, {"reaction": "H₂S(g) → S(surface) + H₂(g)", "mean_from_the_starting_surface": {"r²SCAN+rVV10": -3.01, "RPBE": -2.33, "rev-vdW-DF2": -2.87}, "methods_on_its_sign": "they agree"}], "taking_off_an_atom": {"about": "The energy to take one atom of the surface into the gas, alone or with ligands from within 5 Å. PET-MAD-S ranked up to 12 unlike atoms that have enough within that reach, mostly with only their own and the nearest others, and DFT relaxed what the easiest of those left behind. That had no further search, so each value is an upper bound on its reaction's energy in this cell. A lone atom was taken from a modified site. Bonds and moves are net changes, since a like atom can drop into the hole. Only these products were tried.", "from_this_surface": [{"leaves_as": "Mo(g)", "its_unpaired_electrons_in_r²SCAN+rVV10": 6, "energy_eV": {"r²SCAN+rVV10": 6.81, "RPBE": 6.23, "rev-vdW-DF2": 7.55}, "methods_on_the_sign": "they agree", "bonds_cut": {"Mo–Mo": 5, "Mo–S": 2}, "atoms_tried": 3, "largest_move_of_the_rest_Å": 0.19, "doubts": ["Some of these results are doubtful; see the notes after them."], "notes_on_the_results": {"doubts": ["It's magnetic in r²SCAN+rVV10 (1.3 μB over all atoms) but hardly or not at all in RPBE, so that may be r²SCAN's known excess of magnetism."]}}], "from_the_starting_surface": [{"leaves_as": "Mo(g)", "its_unpaired_electrons_in_r²SCAN+rVV10": 6, "energy_eV": {"r²SCAN+rVV10": 7.0, "RPBE": 6.47, "rev-vdW-DF2": 7.65}, "methods_on_the_sign": "they agree", "bonds_cut": {"Mo–Mo": 5}, "atoms_tried": 3, "largest_move_of_the_rest_Å": 0.06, "doubts": ["Some of these results are doubtful; see the notes after them."], "notes_on_the_results": {"doubts": ["It's magnetic in r²SCAN+rVV10 (1.6 μB over all atoms) but hardly or not at all in RPBE, so that may be r²SCAN's known excess of magnetism.", "In r²SCAN+rVV10 the program warned of: unconfirmed state.", "In RPBE the program warned of: unconfirmed state.", "In rev-vdW-DF2 the program warned of: unconfirmed state."]}}]}, "the_modified_layer": {"about": "All in r²SCAN+rVV10, as means over each group. For the surface's own atoms, two numbers are the values before and after the modification. Bonds are judged by distance. A back bond joins two of the starting surface's atoms, other than H and terminal groups, and counts as broken once it's 25% longer or another atom has gone into it. ICOHP (more negative for a stronger covalent bond, and not a bond energy) and the bond order ICOBI come from our DFT code's own, still provisional projection, and compare only between bonds of the same elements. Bader's charges are left out where their basins are in doubt. Löwdin's depend on the projection, and show only trends.", "added_atoms": [{"atoms": "4 S, bonded to 4 Mo", "height_over_those_Å": 1.54, "Bader_charge_e": -0.98, "Löwdin_charge_e": -0.35, "S–Mo": {"length_Å": 2.503, "range_Å": [2.47, 2.56], "ICOHP_eV": -2.58, "ICOBI": 0.41}}], "lowest_and_highest_added_atom_over_the_starting_top_Å": [1.04, 1.04], "mean_distance_to_the_nearest_like_added_atom_Å": {"S": 4.45}, "the_surface's_atoms": [{"atoms": "8 Mo, bonded to 1 S of the added atoms", "rise_Å": 0.0, "Bader_charge_e": [0.05, 0.21], "change_of_Löwdin_charge_e": 0.07, "back_bonds_an_atom": {"before": 7.0, "kept": 7.0}, "kept_back_bonds": {"to": "Mo", "length_Å": [2.704, 2.712], "ICOHP_eV": [-2.13, -2.02], "ICOBI": [0.56, 0.514]}}, {"atoms": "4 Mo, bonded to 2 S of the added atoms", "rise_Å": 0.07, "Bader_charge_e": [-0.16, 0.29], "change_of_Löwdin_charge_e": 0.17, "back_bonds_an_atom": {"before": 5.0, "kept": 5.0}, "kept_back_bonds": {"to": "Mo", "length_Å": [2.644, 2.684], "ICOHP_eV": [-2.58, -2.23], "ICOBI": [0.743, 0.607]}}], "broken_back_bonds_in_the_cell": 0, "the_cell's_net_and_summed_absolute_moments_μB": {"before": [0.0, 1.5], "after": [-0.0, 1.3], "note": "1.2 of that last sum lies on the held atoms at the slab's back, and not in the modified layer."}}, "levels_eV": {"work_function_before_and_after": {"r²SCAN+rVV10": [4.2, 4.28], "RPBE": [3.93, 4.08], "rev-vdW-DF2": [4.35, 4.46]}, "its_change": {"r²SCAN+rVV10": 0.08, "RPBE": 0.15, "rev-vdW-DF2": 0.11}}, "other_structures": {"others_that_r²SCAN+rVV10_relaxed_to_within_0.01_to_0.2_eV_a_cell": 0, "some_with_other_sites_or_bonds (which needn't be the next lowest)": [{"r²SCAN+rVV10_energy_above_this_one_eV_a_cell": 0.28, "added_atoms": "3 S bonded to 4 Mo; 1 S bonded to 3 Mo. Broken bonds of the surface's own: 0."}, {"r²SCAN+rVV10_energy_above_this_one_eV_a_cell": 0.33, "added_atoms": "2 S bonded to 3 Mo; 2 S bonded to 4 Mo. Broken bonds of the surface's own: 0."}, {"r²SCAN+rVV10_energy_above_this_one_eV_a_cell": 0.53, "added_atoms": "2 S bonded to 2 Mo; 2 S bonded to 4 Mo. Broken bonds of the surface's own: 0."}]}, "structure": {"about": "Relaxed in r²SCAN+rVV10, in Cartesian Å, and without its 32 deepest atoms.", "cell": [[10.891, 0.0, 0.0], [0.0, 8.893, 0.0], [0.0, 0.0, 28.0]], "added": ["S 5.89 6.67 11.82", "S 0.45 6.67 11.82", "S 0.45 2.22 11.82", "S 5.89 2.22 11.82"], "others": ["Mo 6.34 0.00 10.85", "Mo 6.34 4.45 10.85", "Mo 0.90 0.00 10.85", "Mo 0.90 4.45 10.85", "Mo 3.57 0.00 10.84", "Mo 3.57 4.45 10.84", "Mo 9.02 0.00 10.84", "Mo 9.02 4.45 10.84", "Mo 4.51 6.67 9.71", "Mo 4.51 2.22 9.71", "Mo 9.96 6.67 9.71", "Mo 9.96 2.22 9.71", "Mo 7.32 6.67 9.70", "Mo 7.32 2.22 9.70", "Mo 1.88 6.67 9.70", "Mo 1.88 2.22 9.70", "Mo 8.23 4.45 8.44", "Mo 8.23 0.00 8.44", "Mo 2.78 4.45 8.44", "Mo 2.78 0.00 8.44", "Mo 5.51 4.45 8.40", "Mo 5.51 0.00 8.40", "Mo 0.07 4.45 8.40", "Mo 0.07 0.00 8.40", "Mo 6.38 2.22 7.17", "Mo 6.38 6.67 7.17", "Mo 0.94 2.22 7.17", "Mo 0.94 6.67 7.17", "Mo 9.09 2.22 7.13", "Mo 9.09 6.67 7.13", "Mo 3.65 2.22 7.13", "Mo 3.65 6.67 7.13"]}, "notes_on_the_results": {"doubts": ["It's magnetic in r²SCAN+rVV10 (1.3 μB over all atoms) but hardly or not at all in RPBE, so that may be r²SCAN's known excess of magnetism.", "Of the starting surface: It's magnetic in r²SCAN+rVV10 (1.5 μB over all atoms) but hardly or not at all in RPBE, so that may be r²SCAN's known excess of magnetism."]}, "run_times": ["r²SCAN+rVV10 relaxation of the starting surface in our DFT code, with other functionals' single points (64 atoms): 2,673 s on 32 vCPUs (AMD EPYC).", "r²SCAN+rVV10 relaxations of a gas in our DFT code, with other functionals' single points, 5 runs (1 to 3 atoms): 29 to 924 s each on 8 vCPUs (AMD EPYC).", "relaxations with the treatment undone, on the learned potential PET-MAD-S (1.6): 21 s on 32 vCPUs (Intel Xeon).", "r²SCAN+rVV10 relaxations of the surfaces that products leave behind, in our DFT code, with other functionals' single points, 2 runs (63 to 67 atoms): 1,963 to 2,198 s each on 32 vCPUs (AMD EPYC).", "basin hopping on the learned potentials PET-MAD-XS and PET-MAD-S (1.6), 2 runs (68 atoms): 613 to 760 s each on 16 vCPUs (AMD EPYC, Intel Xeon).", "r²SCAN+rVV10 relaxations of a coverage's candidates in our DFT code, with other functionals' single points, 2 runs (68 atoms): 9,619 to 26,154 s each on 32 vCPUs (AMD EPYC, Intel Xeon)."]}